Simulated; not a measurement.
{"formula": "TiGaAl4", "space_group": "Cmc2_1", "property": "Bader charges", "method": {"name": "r²SCAN, with Bader's analysis of the density", "program": "our DFT code", "known_error": "In our tests on over 100 crystals, our DFT code's and VASP's mean charges of an element differed by 0.01 e in the median, and by about 0.3 e at most, in perchlorates, where our DFT code's match a calculation with all the electrons."}, "notes": ["Sites are numbered by element in the order of the structure's list, and are given only where an element's atoms differ by 0.05 e or more.", "A Bader charge is not an oxidation state: in a salt it's usually smaller, and in an alloy it also counts how the atoms share the space.", "Our own script averages the atoms' charges, and gives any maximum of the density on a bond between two like atoms of a non-metal or metalloid to those atoms.", "Electrons between the atoms, as in an electride, count as an atom's unless the density has a maximum there."], "structure": {"cell": {"a": 3.857, "b": 11.985, "c": 8.222}, "sites": [["Ti", "4a", 0, 0.1621, 0], ["Ga", "4a", 0, 0.3295, 0.2491], ["Al", "4a", 0, 0.0004, 0.2508], ["Al", "4a", 0, 0.1732, 0.4994], ["Al", "4a", 0, 0.3308, 0.7513], ["Al", "4a", 0, 0.4981, 0.9998]], "relaxed_in": "r²SCAN", "starting_structure": "a calculated one from the Alexandria database"}, "values": {"mean_charges_e": {"Ti": 0.96, "Ga": -1.11, "Al": 0.04}, "charges_of_unlike_sites_e": {"Al1": -0.09, "Al2": 0.27, "Al3": 0.04, "Al4": -0.06}, "mean_basin_volumes_Å3": {"Ti": 12.0, "Ga": 20.4, "Al": 15.6}}, "ground_state": {"method": "r²SCAN", "program": "our DFT code", "energy_above_hull_meV_per_atom": 112, "magnetic_order": "none"}, "run_times": {"this_property": ["Our DFT code, r²SCAN single point with Bader charges (12 atoms, 450 k-points): 61 s on 4 vCPUs (Intel Xeon)."]}}